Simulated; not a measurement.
{"formula": "BaSe", "space_group": "Fm-3m", "property": "lattice thermal conductivity", "of": {"temperature_K": 300}, "method": {"name": "the phonons' Boltzmann equation with three-phonon, four-phonon and isotope scattering, and wave-like tunnelling between branches, on forces from r²SCAN+rVV10", "program": "The DFT code, phono3py 4.13 and FourPhonon 1.3, with our own scripts for the force constants", "known_error": "In our test of r²SCAN near 300 K on 44 crystals that are bonded in three dimensions, it lay typically 13% above single crystals' measured values and 50% above polycrystals', and one in ten was off by a factor of 2."}, "notes": ["The conductivity is a mean over directions, for the perfect lattice as it is at 0 K, whether or not that survives to this temperature.", "The force constants were fitted to the forces in 72 randomly displaced supercells, with Born charges found by perturbation theory with r²SCAN.", "The strongest bonds set the cubic forces' share, which says little of a loosely held atom.", "The carriers' medians are weighted by the heat that each mode carries, and that of the free path needn't be the product of the other two. These medians follow whichever modes still carry the heat, so more scattering can raise them.", "Branches are counted from the lowest at each wavevector.", "The phonons' mesh has 9,261 wavevectors, and a listed mode's share of the heat is that of all its equivalent wavevectors together. The modes nearest Γ also stand for the longer waves that the mesh misses, so their shares, and those of the lowest frequencies, depend on the mesh. The four-phonon rates are sampled at random, so the lifetime and share of a mode that is scattered mostly that way can be far off.", "The grains' walls are taken to scatter every phonon.", "Wavevectors q are in the reciprocal axes of the conventional cell.", "The remaining notes are on the crystal's structure and ground state.", "The gap in r²SCAN+rVV10 is typically 20 to 30% too narrow, by our tests."], "structure": {"cell": {"a": 6.609}, "sites": [["Ba", "4a", 0, 0, 0], ["Se", "4b", 0.5, 0.5, 0.5]], "relaxed_in": "r²SCAN+rVV10", "starting_structure": "a measured one from the Crystallography Open Database"}, "values": {"conductivity_W_per_m_K": 9.6, "isotopically_pure_conductivity_W_per_m_K": 9.8, "conductivity_in_100_nm_grains_W_per_m_K": 6.1, "frequency_below_which_heat_is_carried_in_100_nm_grains_cm-1": {"50%": 67, "90%": 100}, "percent_of_heat_by_the_lowest_three_branches_in_100_nm_grains": 92, "lattice_thermal_diffusivity_mm2_per_s": 8.5, "isochoric_heat_capacity_MJ_per_m3_K": 1.13, "heat_carriers": {"median_free_path_nm": 41, "median_speed_km_per_s": 1.8, "median_lifetime_ps": 20, "percent_of_heat_capacity_that_carries_half_the_heat": 8.3}, "frequency_below_which_heat_is_carried_cm-1": {"50%": 62, "90%": 95}, "percent_of_heat_by_frequency_cm-1": {"0 to 20": 13, "20 to 40": 14, "40 to 60": 21, "60 to 80": 29, "80 to 100": 16, "100 to 120": 4, "over 120": 4}, "percent_of_heat_by_branch": {"1": 37, "2": 28, "3": 30, "4": 1, "5": 1, "6": 3}, "modes_that_carry_the_most_heat": [{"branch": 3, "at": "q = (1/21, 1/21, 1/21)", "equivalent_wavevectors": 8, "frequency_cm-1": 15, "speed_km_per_s": 3.5, "lifetime_ps": 330, "percent_of_heat": 3.8}, {"branch": 1, "at": "q = (2/21, 2/21, 0)", "equivalent_wavevectors": 12, "frequency_cm-1": 12, "speed_km_per_s": 1.8, "lifetime_ps": 630, "percent_of_heat": 2.2}, {"branch": 2, "at": "q = (2/21, 0, 0)", "equivalent_wavevectors": 6, "frequency_cm-1": 9, "speed_km_per_s": 1.8, "lifetime_ps": 870, "percent_of_heat": 1.8}, {"branch": 1, "at": "q = (2/21, 0, 0)", "equivalent_wavevectors": 6, "frequency_cm-1": 9, "speed_km_per_s": 1.8, "lifetime_ps": 870, "percent_of_heat": 1.8}, {"branch": 1, "at": "q = (4/21, 2/21, 0)", "equivalent_wavevectors": 24, "frequency_cm-1": 19, "speed_km_per_s": 1.7, "lifetime_ps": 280, "percent_of_heat": 1.4}, {"branch": 1, "at": "q = (5/21, 1/7, 1/21)", "equivalent_wavevectors": 48, "frequency_cm-1": 26, "speed_km_per_s": 2.0, "lifetime_ps": 44, "percent_of_heat": 0.6}, {"branch": 1, "at": "q = (2/7, 2/21, 0)", "equivalent_wavevectors": 24, "frequency_cm-1": 26, "speed_km_per_s": 1.6, "lifetime_ps": 140, "percent_of_heat": 0.6}, {"branch": 1, "at": "q = (2/7, 4/21, 0)", "equivalent_wavevectors": 24, "frequency_cm-1": 30, "speed_km_per_s": 1.7, "lifetime_ps": 110, "percent_of_heat": 0.6}], "heat_capacity_weighted_anharmonic_linewidth_percent_of_frequency": 0.91, "cubic_forces_at_classical_thermal_displacements_percent_of_harmonic": 19, "four_phonon_percent_of_heat_carrying_phonons_scattering": 18, "tunnelling_percent_of_conductivity": 0}, "ground_state": {"method": "r²SCAN+rVV10", "program": "dft", "energy_above_hull_meV_per_atom": 0, "magnetic_order": "none"}, "notes_on_the_results": {"notes": ["The conductivity would be 30% higher without four-phonon scattering, and 5% lower in the relaxation-time approximation.", "Our own correction for the longest sound waves, which phono3py's mesh samples poorly, gives 4% of the conductivity.", "By the fitted force constants, the lowest optical mode at Γ is 111 cm⁻¹, with 63% of its kinetic energy on Se and 37% on Ba; and the lowest mode of the waves that double the cell, at X, is 53 cm⁻¹, moving the atoms mostly across the wavevector, with 63% of its kinetic energy on Ba and 37% on Se.", "A separate calculation of its harmonic spectrum, by frozen waves, found no imaginary mode at its own wavevectors."]}, "run_times": {"this_property": ["Drawing of randomly displaced supercells: 1 s on 4 vCPUs (AMD EPYC).", "r²SCAN+rVV10 single point, 30 runs: from 8 s (28 atoms, 2×2×2 k-mesh) to 22 s (28 atoms, 12 k-points) on 16 vCPUs (AMD EPYC), summing to 6.2 min.", "r²SCAN+rVV10 single point, 46 runs: from 15 s (16 atoms, 12 k-points) to 29 s (18 atoms, 16 k-points) on 4 vCPUs (AMD EPYC), summing to 16 min.", "r²SCAN DFPT permittivity and Born charges with their ground state (2 atoms, 6×6×6 k-mesh, further k-points of its own for the field's response): 9 s on 4 vCPUs (AMD EPYC).", "phono3py and FourPhonon, phonon Boltzmann transport with three-phonon scattering and randomly sampled four-phonon processes, after a fit of force constants to given forces (2 atoms, 9,261 three-phonon q-points): 1.8 min on 16 vCPUs (AMD EPYC).", "Together these used 3.2 vCPU-hours."]}}